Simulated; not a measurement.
{"formula": "C11H24N2O4", "space_group": "P1", "property": "relaxed structure and formation energy", "method": {"name": "r²SCAN+rVV10", "program": "dft", "known_error": "On molecular and organic crystals with hydrogen in our tests, none with a Hubbard U, it put 14 formation energies 0.1 eV per atom below their measured enthalpies, and made volumes 5% too small, on average. Its competing phases and elements may have used any of our builds. Put on one zero, their energies agreed within 0.13 meV per atom in nine of ten, but about one magnetic run in fifty ended in another state."}, "notes": ["The hull is built from a list of measured and predicted phases of these elements, in the same method. Most of those were relaxed by a learned potential and then loosely by DFT, which in a few left the potential's cell as it was.", "The formation energy leaves out zero-point energy, which matters with so much hydrogen, and in our tests those of compounds rich in N–H bonds lay 0.06 to 0.19 eV per atom below their measured enthalpies.", "The cohesive energy is relative to free atoms, and not to free molecules.", "An organic compound can lie far above the hull and still keep, since its bonds change only over high barriers.", "The groups are judged by their atoms' distances, and leave out bonds to metals.", "A label such as C1 counts that element's sites, in the structure's order.", "The formation energy is relative to graphite, H₂ molecules, O₂ molecules and N₂ molecules.", "Our list of phases has no other structure of this formula, so none was compared.", "In a crystal of molecules, the gap in r²SCAN+rVV10 was typically 35 to 45% narrower than by G₀W₀ in our tests."], "structure": {"cell": {"a": 5.057, "b": 5.377, "c": 12.758, "alpha": 92.43, "beta": 98.58, "gamma": 112.78}, "sites": [["C", "1a", 0, 0, 0], ["C", "1a", -0.0107, 0.8785, 0.8081], ["C", "1a", 0.467, 0.2325, 0.2909], ["C", "1a", 0.5583, 0.6253, 0.894], ["C", "1a", 0.5957, 0.241, 0.4082], ["C", "1a", 0.6072, 0.9683, 0.432], ["C", "1a", 0.6684, 0.2257, 0.2139], ["C", "1a", 0.8058, 0.899, 0.8905], ["C", "1a", 0.8391, 0.1398, 0.6682], ["C", "1a", 0.8514, 0.8671, 0.692], ["C", "1a", 0.9101, 0.5035, 0.2122], ["H", "1a", 0.0546, 0.4946, 0.1577], ["H", "1a", 0.0421, 0.5863, 0.2913], ["H", "1a", 0.0302, 0.6074, 0.6297], ["H", "1a", 0.0313, 0.6943, 0.8163], ["H", "1a", 0.1045, 0.8612, 0.0228], ["H", "1a", 0.1716, 0.201, 1.0004], ["H", "1a", 0.2016, 0.0506, 0.8236], ["H", "1a", 0.1912, 0.1658, 0.4511], ["H", "1a", 0.2521, 0.9404, 0.6466], ["H", "1a", 0.2584, 0.0565, 0.2718], ["H", "1a", 0.4138, 0.4994, 0.4693], ["H", "1a", 0.4196, 0.4138, 0.283], ["H", "1a", 0.4682, 0.2828, 0.5545], ["H", "1a", 0.4192, 0.6441, 0.9491], ["H", "1a", 0.4219, 0.5396, 0.8158], ["H", "1a", 0.5378, 0.1538, 0.1339], ["H", "1a", 0.6482, 0.4794, 0.922], ["H", "1a", 0.6326, 0.7059, 0.6732], ["H", "1a", 0.7121, 0.0463, 0.8682], ["H", "1a", 0.761, 0.0773, 0.2351], ["H", "1a", 0.8165, 0.6475, 0.1857], ["H", "1a", 0.8142, 0.4021, 0.4286], ["H", "1a", 0.8742, 0.0109, 0.0612], ["H", "1a", 0.9724, 0.8229, 0.5442], ["O", "1a", 0.0564, 0.3087, 0.6369], ["O", "1a", 0.3912, 0.8003, 0.4643], ["O", "1a", 0.6172, 0.1796, 0.683], ["O", "1a", 0.828, 0.9272, 0.4165], ["N", "1a", 0.0357, 0.8046, 0.6234], ["N", "1a", 0.4074, 0.3019, 0.4753]], "relaxed_in": "r²SCAN+rVV10", "before_relaxation": {"source": "a measured one from the Crystallography Open Database", "space_group": "P1", "cell": {"a": 5.164, "b": 5.408, "c": 13.124, "alpha": 91.78, "beta": 98.14, "gamma": 111.82}, "sites": [["C", "1a", 0, 0, 0], ["C", "1a", 0.0022, 0.8848, 0.814], ["C", "1a", 0.464, 0.2347, 0.3032], ["C", "1a", 0.5794, 0.6293, 0.897], ["C", "1a", 0.5887, 0.243, 0.4182], ["C", "1a", 0.6009, 0.9716, 0.4425], ["C", "1a", 0.6585, 0.2237, 0.227], ["C", "1a", 0.8149, 0.8994, 0.893], ["C", "1a", 0.8556, 0.1458, 0.6754], ["C", "1a", 0.8718, 0.8741, 0.7008], ["C", "1a", 0.8886, 0.4982, 0.2219], ["H", "1a", 0.0084, 0.4844, 0.1678], ["H", "1a", 0.0154, 0.5621, 0.2928], ["H", "1a", 0.0454, 0.6411, 0.6349], ["H", "1a", 0.0495, 0.7201, 0.8236], ["H", "1a", 0.0884, 0.8811, 0.0196], ["H", "1a", 0.1384, 0.1701, 0.997], ["H", "1a", 0.1874, 0.0471, 0.8296], ["H", "1a", 0.2074, 0.1881, 0.4647], ["H", "1a", 0.2234, 0.9241, 0.6507], ["H", "1a", 0.2794, 0.0711, 0.2858], ["H", "1a", 0.4084, 0.4631, 0.4701], ["H", "1a", 0.4163, 0.4001, 0.2931], ["H", "1a", 0.4244, 0.2751, 0.5513], ["H", "1a", 0.4484, 0.6504, 0.9423], ["H", "1a", 0.4734, 0.5591, 0.826], ["H", "1a", 0.5514, 0.1612, 0.1617], ["H", "1a", 0.6627, 0.5011, 0.9251], ["H", "1a", 0.7124, 0.7571, 0.6893], ["H", "1a", 0.7244, 0.0351, 0.8715], ["H", "1a", 0.7424, 0.1041, 0.247], ["H", "1a", 0.7964, 0.6321, 0.2017], ["H", "1a", 0.8014, 0.4001, 0.4357], ["H", "1a", 0.8864, 0.0101, 0.0486], ["H", "1a", 0.9894, 0.8241, 0.5695], ["O", "1a", 0.0762, 0.3172, 0.6521], ["O", "1a", 0.3815, 0.7994, 0.4662], ["O", "1a", 0.6295, 0.1776, 0.6818], ["O", "1a", 0.8265, 0.9356, 0.4357], ["N", "1a", 0.0549, 0.8109, 0.6342], ["N", "1a", 0.3991, 0.3025, 0.4825]]}}, "values": {"formation_energy_eV_per_atom": -0.4, "energy_above_hull_meV_per_atom": 65, "cohesive_energy_eV_per_atom": 4.35, "band_gap_eV": 5.5, "gap_is_direct": false, "least_direct_gap_eV": 5.58, "density_g_per_cm3": 1.31, "volume_Å3_per_atom": 7.67, "magnetic_order": "none", "covalent_groups_of_non_metals_per_formula_unit": {"C6H13NO2": 1, "C5H11NO2": 1}, "dimensions_of_bonding": 0, "is_polar": true, "nearest_neighbours_Å": {"H–N": 1.03, "C–H": 1.09, "C–O": 1.26}, "neighbours": {"C1, C4 and C11": "3 H at 1.09 to 1.10 Å and 1 C at 1.52 to 1.53 Å", "C2, C3 and C7": "2 H at 1.09 to 1.10 Å (107° apart) and 2 C at 1.52 to 1.53 Å (C–C–C 112 to 115°)", "C5 and C10": "1 H at 1.09 Å, 1 N at 1.49 Å and 2 C at 1.53 Å", "C6 and C9": "2 O at 1.26 Å (125° apart) and 1 C at 1.53 Å", "C8": "1 H at 1.10 Å and 3 C (1 at 1.52 and 2 at 1.53 Å)", "H1, H2, H4, H5, H6, H7, H10, H12, H14, H15, H16, H17, H18, H19, H20, H21, H22 and H23": "1 C at 1.09 to 1.10 Å", "H3 and H11": "1 N at 1.06 Å, facing 1 O at 1.67 Å (N–H···O 174°)", "H8, H9, H13 and H24": "1 N at 1.03 to 1.04 Å, facing 1 O at 1.76 to 1.90 Å (N–H···O 164 to 178°)", "O1, O2, O3 and O4": "1 C at 1.26 Å", "N1 and N2": "3 H at 1.03 to 1.06 Å and 1 C at 1.49 Å"}, "lowest_mixture_of_other_formulas": [{"formula": "NH3·H2O", "space_group": "Pbca", "share_of_atoms": 0.342, "formation_energy_eV_per_atom": -0.675}, {"formula": "CH4", "space_group": "I-43m", "share_of_atoms": 0.305, "formation_energy_eV_per_atom": -0.258, "structure_is_from": "the Materials Project"}, {"formula": "C", "share_of_atoms": 0.207}, {"formula": "H2O", "space_group": "R-3", "share_of_atoms": 0.146, "formation_energy_eV_per_atom": -1.067, "structure_is_from": "the Materials Project"}], "energy_above_that_mixture_meV_per_atom": 65}, "measured": ["Measured at 150 K: a = 5.164 Å, b = 5.408 Å, c = 13.124 Å, α = 91.78°, β = 98.14° and γ = 111.82° (Acta Crystallographica C, 1999; COD 2008943). The relaxed volume is 6.3% smaller. In the measured cell, the relaxed fractional coordinates put every atom but H within 0.16 Å of its measured place, and every H within 0.38 Å. A measured place of H is often rough, above all where it was found with X-rays, which hardly see H and put it too near the atom that it is bonded to.", "Measured: volume 8.18 Å³/atom (150 K, diffraction)."], "notes_on_the_results": {"notes": ["DFT reaches this structure both by itself and after a learned potential has taken the relaxation's first steps. No distortion of lower symmetry was looked for, except any that an order of spins or orbitals brings, so the crystal may be unstable against one.", "Its volume ends 6% smaller than in the measured structure from which it began. The calculation leaves out thermal and zero-point expansion.", "The strongest bonds, judged by their lengths, form separate C₆H₁₃O₂N and C₅H₁₁O₂N groups, and the shortest contact between those is H–O at 1.67 Å. That joins two of one kind of part, and not parts of different kinds. Between atoms other than H it is O–N at 2.72 Å.", "No moments survive from a start with parallel spins.", "The band gap is indirect, from a point near k = (0.01, 0.29, −0.15) to the zone-boundary point k = (0.5, 0, 0). The least direct gap lies at a point near k = (0.06, −0.32, 0.48). Here k is in the reciprocal axes of the conventional cell."]}, "run_times": {"relaxation_and_ground_state": ["The learned potential PET-MAD, first guess at the structure, which DFT may not use (41 atoms): 37 s on 4 vCPUs (AMD EPYC).", "r²SCAN+rVV10 single point, 2 runs (41 atoms, 32 k-points, spin-polarised): 12 to 16 s each on 16 vCPUs (AMD EPYC).", "r²SCAN+rVV10 relaxation, 4 runs (41 atoms): from 13 s (24 k-points, 6 steps) to 24 s (160 k-points, 2 steps) on 16 vCPUs (AMD EPYC), summing to 75 s.", "r²SCAN+rVV10 single point with band energies, 3 runs (41 atoms, 32 k-points): from 8 s (bands at 15 k-points) to 23 s (bands at 131 k-points) on 16 vCPUs (AMD EPYC), summing to 46 s.", "Together these used 42 vCPU-minutes."]}}